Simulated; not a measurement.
{"formula": "Cs2Ce2PaSe6", "space_group": "C2/m", "property": "band gap", "method": {"name": "HSE06, without phonons or spin–orbit coupling", "program": "dft", "known_error": "We have no test on such magnets, and in our tests on four magnetic dioxides of actinides HSE06 missed the measured gap by 0.3 eV on average."}, "notes": ["Spin–orbit coupling, which is left out, splits a partly filled f shell, and may change this gap markedly.", "Coordinates of k are in the reciprocal axes of the conventional cell.", "The remaining notes are on the crystal's structure and ground state.", "Few compounds of Pa have been made, so a missing competing phase is likelier than usual.", "r²SCAN leaves the 4f electron of trivalent Ce at the Fermi level, which can make an insulator a metal. A partly filled 4f shell has several states in r²SCAN, and a calculation can end in one that is up to 0.1 eV per atom above the lowest.", "A partly filled 5f shell has several states in r²SCAN, and a calculation can end in one that is up to 0.1 eV per atom above the lowest, with another gap and another ranking of the magnetic orders.", "r²SCAN puts the filled 5f levels of protactinium too high and the empty ones too low, so the real gap may be much wider than r²SCAN's.", "r²SCAN+rVV10 can choose the wrong magnetic order, or give one to a crystal that really has none."], "caution": "The crystal's structure or ground state is in some doubt; see the notes after the results.", "structure": {"cell": {"a": 7.498, "b": 12.931, "c": 8.81, "beta": 106.78}, "sites": [["Cs", "4g", 0, 0.17, 0], ["Ce", "4h", 0, 0.3338, 0.5], ["Pa", "2c", 0, 0, 0.5], ["Se", "4i", 0.2573, 0, 0.3134], ["Se", "8j", 0.2242, 0.1613, 0.6865]], "relaxed_in": "r²SCAN+rVV10", "starting_structure": "a calculated one from the Alexandria database"}, "values": {"band_gap_eV": 2.13, "gap_type": "direct", "valence_top_at": "zone-boundary point k = (0, 1, 0)", "conduction_bottom_at": "zone-boundary point k = (0, 1, 0)", "least_direct_gap_eV": 2.13, "band_gap_with_spin_orbit_eV": null}, "ground_state": {"method": "r²SCAN+rVV10", "program": "dft", "energy_above_hull_meV_per_atom": 15, "band_gap_eV": 0.75, "band_gap_with_spin_orbit_eV": 0.5, "magnetic_order": "ferrimagnetic", "kind_of_order_is_decided_in_this_method": false}, "notes_on_the_results": {"notes": ["Both edges belong to the minority spin.", "The valence bands are as high at Γ, to within 0.01 eV.", "The moments change markedly in HSE06: one on Ce is 0.99 μB and has turned over, against 1.01 μB in r²SCAN+rVV10.", "HSE06 with spin–orbit coupling isn't set up here for magnets. The change that the coupling makes in r²SCAN+rVV10 would leave a gap of 1.88 eV, but what it does to this partly filled shell there needn't hold in HSE06.", "The remaining notes are on the crystal's structure and ground state.", "The ground state's moments on protactinium are the spins alone, without the orbital moments that spin–orbit coupling brings. The real moments on protactinium, and their order, may be quite different, or they may vanish.", "The magnetic order is undecided, since the lowest states are too close to rank with confidence."]}, "run_times": {"this_property": ["HSE06 single point with band energies, 2 runs (11 atoms, 3×3×3 k-mesh, bands at 6 k-points, spin-polarised): 8.3 to 15 min each on 16 vCPUs (Intel Xeon).", "PBEsol+U single point, 2 runs (11 atoms, 8 k-points, spin-polarised): 32 s to 3.5 min each on 4 vCPUs (Intel Xeon).", "PBEsol+U search for the lowest filling of the orbitals (11 atoms, 8 k-points, spin-polarised, light settings): 56 s on 4 vCPUs (Intel Xeon).", "Together these used 6.6 vCPU-hours."]}}